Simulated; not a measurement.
{"formula": "HfPSe", "space_group": "Immm", "property": "relaxed structure and formation energy", "method": {"name": "r²SCAN", "program": "dft", "known_error": "On compounds other than oxides and halides in our tests, it missed measured formation enthalpies by 0.06 eV per atom and volumes by 1.6% on average. Its competing phases and elements may have used any of our builds. Put on one zero, their energies agreed within 0.13 meV per atom in nine of ten, but about one magnetic run in fifty ended in another state."}, "notes": ["A learned potential took the relaxation's first steps, and DFT finished it. No distortion of lower symmetry was looked for, except any that an order of spins or orbitals brings, so the crystal may be unstable against one.", "The values with spin–orbit coupling rest on a further run, with no atom moved. All the others leave it out.", "The hull is built from a list of measured and predicted phases of these elements, in the same method. Most of those were relaxed by a learned potential and then loosely by DFT, which in a few left the potential's cell as it was.", "In our tests the cohesive energies of 22 transition metals missed by 0.4 eV per atom on average, and a compound carries its elements' errors in proportion.", "The states at the Fermi level are averaged over about 0.1 eV.", "The formation energy is relative to hcp Hf, black P (measured enthalpies usually start from red P or else from white P, which lies higher) and trigonal Se.", "Our list of phases has no other structure of this formula, so none was compared."], "values": {"formation_energy_eV_per_atom": -1.239, "energy_above_hull_meV_per_atom": 48, "cohesive_energy_eV_per_atom": 5.33, "band_gap_eV": 0.0, "states_at_fermi_level_per_eV_per_atom": 0.14, "unenhanced_sommerfeld_coefficient_mJ_per_K2_per_mol_of_atoms": 0.33, "density_g_per_cm3": 8.45, "volume_Å3_per_atom": 18.89, "magnetic_order": "none", "formation_energy_with_spin_orbit_eV_per_atom": -1.236, "band_gap_with_spin_orbit_eV": 0.0, "states_at_fermi_level_with_spin_orbit_per_eV_per_atom": 0.12, "dimensions_of_bonding": 3, "is_polar": false, "nearest_neighbours_Å": {"P–P": 2.3, "Hf–Se": 2.72}, "neighbours": {"Hf": "4 Se (2 at 2.72 and 2 at 2.73 Å), 4 P at 2.75 Å and 1 Hf at 3.19 Å", "P": "2 P at 2.30 and 2.71 Å and 4 Hf at 2.75 Å", "Se": "4 Hf (2 at 2.72 and 2 at 2.73 Å)"}, "lowest_mixture_of_other_formulas": [{"formula": "HfSe2", "space_group": "P-3m1", "share_of_atoms": 0.5, "formation_energy_eV_per_atom": -1.554, "structure_is_from": "the Materials Project"}, {"formula": "HfP2", "space_group": "I4/mcm", "share_of_atoms": 0.5, "formation_energy_eV_per_atom": -1.018, "structure_is_from": "Alexandria"}], "energy_above_that_mixture_meV_per_atom": 48}, "structure": {"cell": {"a": 3.575, "b": 5.009, "c": 12.656}, "sites": [["Hf", "4i", 0, 0, 0.3738], ["P", "4g", 0, 0.2292, 0], ["Se", "4j", 0.5, 0, 0.2118]], "relaxed_in": "r²SCAN", "before_relaxation": {"source": "a calculated one from the Alexandria database", "space_group": "Immm", "cell": {"a": 3.555, "b": 5.021, "c": 12.734}, "sites": [["Hf", "4i", 0, 0, 0.3744], ["P", "4g", 0, 0.2314, 0], ["Se", "4j", 0.5, 0, 0.2106]]}}, "notes_on_the_results": {"notes": ["Through its 4 P and 4 Se, Hf shares faces with 3 Hf, edges with 6 Hf, and corners with 2 Hf.", "No lower state came from starting with parallel spins.", "It has no gap, as the valence and conduction bands overlap, by at least 0.27 eV.", "With spin–orbit coupling it has no gap, as the valence and conduction bands overlap by at least 0.26 eV. Without it there is none, as they overlap by at least 0.27 eV. The two overlaps come from different k-points, so a change in them needn't all be the coupling's."]}, "run_times": {"relaxation_and_ground_state": ["The learned potential PET-MAD, first guess at the structure, which DFT may not use (6 atoms): 11 s on 4 vCPUs (AMD EPYC).", "r²SCAN single point, 5 runs (6 atoms): from 9 s (320 k-points, light settings) to 18 s (800 k-points) on 4 vCPUs (AMD EPYC), summing to 68 s.", "r²SCAN relaxation (6 atoms, 320 k-points, 6 steps): 21 s on 4 vCPUs (AMD EPYC).", "r²SCAN single point with band energies, 2 runs (6 atoms, 384 k-points): 10 s (bands at 306 k-points) and 15 s (bands at 978 k-points) on 16 vCPUs (AMD EPYC).", "r²SCAN single point with band energies, 2 runs (6 atoms, 384 k-points): 12 s (bands at 33 k-points) and 14 s (bands at 21 k-points) on 4 vCPUs (AMD EPYC).", "r²SCAN single point with density of states (6 atoms, 243 k-points, 1,944-point k-mesh for the density of states): 22 s on 4 vCPUs (AMD EPYC).", "r²SCAN+SOC single point with density of states (6 atoms, 243 k-points, 1,944-point k-mesh for the density of states): 34 s on 16 vCPUs (AMD EPYC).", "r²SCAN+SOC single point with band energies (6 atoms, 243 k-points, bands at 12 k-points): 10 s on 16 vCPUs (AMD EPYC).", "Together these used 28 vCPU-minutes."]}}